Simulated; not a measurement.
{"formula": "Ag2Cr2O7", "space_group": "P-1", "property": "spin–orbit splittings at the band edges", "method": {"name": "r²SCAN with spin–orbit coupling", "program": "dft", "known_error": "In our tests on 11 semiconductors with no atom heavier than tellurium, r²SCAN's split-off energies were typically 5% under the measured ones (in Carrier and Wei, arXiv:cond-mat/0403409), while its gaps are usually too narrow, and its spin splittings have had only one test against measurement (Sakano et al., arXiv:1205.3005)."}, "notes": ["The bands, and so the gap, were made self-consistent with spin–orbit coupling, with no atom moved.", "The crystal has an inversion, which with time reversal keeps every level twofold, so no band's spins are split.", "Coordinates of k are in the reciprocal axes of the conventional cell.", "The remaining notes are on the crystal's structure and ground state.", "A crystal with this formula and space group has been made, but this one began from another, predicted structure, and needn't have the same arrangement of atoms.", "The gap in r²SCAN is typically 20 to 30% too narrow, by our tests."], "caution": "The crystal's structure or ground state is in some doubt; see the notes after the results.", "structure": {"cell": {"a": 6.791, "b": 6.983, "c": 7.046, "alpha": 66.88, "beta": 81.02, "gamma": 81.09}, "sites": [["Ag", "2i", 0.0636, 0.2349, 0.2458], ["Ag", "2i", 0.3572, 0.4065, 0.7275], ["Cr", "2i", 0.1324, 0.729, 0.2455], ["Cr", "2i", 0.406, 0.8736, 0.8158], ["O", "2i", -0.0172, 0.6178, 0.1671], ["O", "2i", 0.0125, 0.8549, 0.3854], ["O", "2i", 0.2524, 0.9105, 0.0274], ["O", "2i", 0.2826, 0.745, 0.7323], ["O", "2i", 0.304, 0.5548, 0.369], ["O", "2i", 0.4403, 0.1052, 0.6522], ["O", "2i", 0.3842, 0.2617, 0.0973]], "relaxed_in": "r²SCAN", "starting_structure": "a calculated one from the Alexandria database"}, "values": {"r²SCAN_gap_without_the_coupling_eV": 1.52, "r²SCAN_gap_with_the_coupling_eV": 1.49, "valence_top_at": "near k = (0, 0.58, 0.33)", "conduction_bottom_at": "near k = (−0.21, 0.25, 0.42)", "valence_spin_splitting_meV": 0, "valence_spin_splitting_coefficient_α_eV_Å": 0, "conduction_spin_splitting_meV": 0, "conduction_spin_splitting_coefficient_α_eV_Å": 0}, "ground_state": {"method": "r²SCAN", "program": "dft", "energy_above_hull_meV_per_atom": 0, "magnetic_order": "none"}, "notes_on_the_results": {"notes": ["Without the coupling, neither edge is a threefold level that lies clear of the other bands, so no split-off energy is given.", "The remaining notes are on the crystal's structure and ground state.", "The crystal's relaxation moved far from the starting structure."]}, "run_times": {"this_property": ["r²SCAN+SOC single point with band energies (22 atoms, 36 k-points, with a search for the band edges over many further k-points): 42 s on 16 vCPUs (Intel Xeon)."]}}